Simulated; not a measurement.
{"formula": "La3NiAu3", "space_group": "Imm2", "property": "orbital make-up of the electronic states", "method": {"name": "r²SCAN, with Löwdin's projections of the states", "program": "our DFT code", "known_error": "In our tests on 61 crystals, our DFT code and VASP agreed within 0.05 eV on a centre and 1 point on a share nine times in ten, but another choice of orbitals often changes a share by 10 to 60% of itself, and typically moves a centre by 0.1 eV, or by 0.3 for an early metal's d and 0.7 for a metal's p."}, "notes": ["Our DFT code projects the states on free atoms' orbitals, made orthogonal by Löwdin's method, and our own script averages over energy, so counts and shares are approximate.", "A shell's centre is the mean energy of the middle 80% of its filled states, over all its element's atoms, and its marks are the means around their 10% and 90% points. Its count includes its share of the bonds, so a formally empty shell has one too.", "Energies are from the Fermi level, and states are counted down to −12 eV, or −17 for La 5d. A shell may have gaps between its marks, so its centre is a mean and needn't be a level. Weight in a distant band can pull a mark far out, and the centre too.", "Densities of states are of both spins, and are converged to about 5%, except beside narrow peaks and in dips. Those at the Fermi level are averaged over about 0.1 eV, so beside a steep edge they take in its tail.", "The rest of the states lies in shells that aren't named, such as most elements' outer s, or in no orbital, as between the atoms. Most metals' empty p shells aren't projected on, so their neighbours' counts and shares take in part of that weight.", "The d shell of La is wide enough to take in part of the neighbours' states, so its weight in the filled states and at the Fermi level can be too high.", "The f shell of La is empty in the free atom, so its count is mixed in from other states, and its weight in the filled states and at the Fermi level depends much on the projection.", "These states are calculated without spin–orbit coupling, which would split Au 5d."], "values": {"filled_shells": {"La 5d": {"electrons_per_atom": 2.2, "centre_eV": -2.33, "lower_mark_eV": -5.5, "upper_mark_eV": -0.2}, "La 4f": {"electrons_per_atom": 0.2, "centre_eV": -2.15, "lower_mark_eV": -5.3, "upper_mark_eV": -0.2}, "Ni 3d": {"electrons_per_atom": 8.9, "centre_eV": -1.58, "lower_mark_eV": -2.6, "upper_mark_eV": -0.9}, "Au 5d": {"electrons_per_atom": 9.5, "centre_eV": -5.0, "lower_mark_eV": -5.7, "upper_mark_eV": -4.1}}, "states_at_the_fermi_level_per_eV_per_atom": 0.69, "mean_states_per_eV_per_atom_in_ranges_from_the_fermi_level": {"−1.5 to 0 eV": 0.8, "−0.3 to 0 eV": 0.69, "0 to 0.3 eV": 0.72, "0 to 1.5 eV": 1.06}, "shares_at_the_fermi_level_percent": {"La 5d": 59, "Ni 3d": 7, "La 4f": 6, "Au 5d": 3, "the rest": 25}, "states_at_the_fermi_level_per_eV_per_atom_of_its_element": {"La 5d": 0.96, "La 4f": 0.1, "Ni 3d": 0.32, "Au 5d": 0.053}}, "structure": {"cell": {"a": 4.011, "b": 4.642, "c": 19.095}, "sites": [["La", "2a", 0, 0, 0], ["La", "2a", 0, 0, 0.3573], ["La", "2b", 0, 0.5, 0.1711], ["Ni", "2b", 0, 0.5, 0.6013], ["Au", "2a", 0, 0, 0.5333], ["Au", "2a", 0, 0, 0.8277], ["Au", "2b", 0, 0.5, 0.7324]], "relaxed_in": "r²SCAN", "starting_structure": "a calculated one from the Alexandria database"}, "ground_state": {"method": "r²SCAN", "program": "our DFT code", "energy_above_hull_meV_per_atom": 33, "magnetic_order": "none"}, "notes_on_the_results": {"notes": ["Within 1.5 eV of the Fermi level the density of states, per eV and atom and averaged over about 0.1 eV, is highest (2.05) at the lower end of that range. Within 1.5 eV of the Fermi level it is lowest (0.59) at −0.85 eV."]}, "run_times": {"this_property": ["Our DFT code, r²SCAN single point with density of states (7 atoms, 9×9×9 k-mesh, 17×17×17 k-mesh for the density of states): 86 s on 16 vCPUs (AMD EPYC)."]}}